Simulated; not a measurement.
{"material": "amorphous SiO₂/largely crystalline HfO₂ with an oxide layer of B, at 3.6×10¹⁴ cations/cm²", "family": "thinner and thicker dipole layers between amorphous silica and largely crystalline hafnia", "design": {"dopant": "B", "codopant": null, "share": 50, "cations": 4}, "added_cations_1e14_per_cm2": {"B": 3.63}, "method": "Learned potentials made this structure. NEP89 quenched the two films, and PET-MAD relaxed them, and then, with every mass set to 25 u, melted the middle of the stack at 5000 K, held it at 3200 K for 4.5 ps, cooled it to 1400 K in 9 ps and then to 100 K, and relaxed it. r²SCAN at 500 eV (PAW, Γ point, dipole correction) then relaxed it for up to 12 steps, towards 0.12 eV/Å. Atoms tagged 0 stayed where the potentials put them, and those tagged 2 moved as one body. The undoped stacks' and crystalline oxides' values were calculated beforehand in the DFT code, with the same PAW files. A threshold shift is the vacuum step of a blank, which is the same stack with a layer of HfO₂, less this stack's. The blank's layer has as many cations as this one. What HSE06 adds to the blank is taken from a blank with eight. No cell was tested for whether bonds still join the silica to the hafnia.", "check_against_measurements": "At this dose the method failed its check. With La, Al and Y, mean shifts from the blank were 0.165 V off, where predicting no shift gives 0.166, though the three came out in the measured order. From the stack with no layer, which wasn't the check's zero, they were 0.05 V off. The measured values were interpolated or scaled from other doses, and the other elements and quantities are unchecked at this one. No measured shift was compared for B.", "limits": "There is no silicon channel, gate metal or fixed charge, and the layer was put at the interface by hand. The potentials have no explicit long-range electrostatics. PET-MAD's energies favour large dipoles more than r²SCAN's do, so it probably exaggerates differences between layers. The slab's free faces can set its gap. The melt's height is fixed by an assumed volume for each oxide, which the added thickness mostly repeats.", "note": "This is one small glass. Its step scatters from glass to glass by 0.6 to 1.2 V, depending on the layer, so only the mean of many is a prediction. A state's shares are as the DFT code divides it among the atoms, and another division would give other shares.", "zero_of_the_shifts": "The blank only adds HfO₂ to HfO₂, which should shift nothing, yet its vacuum step lies 0.21 ± 0.05 V from that of the stack with no layer, for an unknown cause. So the zero of these shifts is unsure by about that much, and those from the blank were mostly more negative than the measured ones. This layer's mean shift is negative from the blank and positive from the stack with no layer, so the calculation doesn't show which way it moves a threshold.", "threshold_shift_of_all_cells_V": {"mean": -0.098, "standard_error": 0.08, "cells": 127, "mean_from_the_stack_with_no_layer": 0.111}, "r2SCAN": {"vacuum_step_hafnia_less_silica_eV": -1.914, "slab_gap_eV": 4.172, "highest_filled_state_shares": {"Si": 0.0, "O": 0.95, "Hf": 0.04, "B": 0.0}, "lowest_empty_state_shares": {"Si": 0.0, "O": 0.45, "Hf": 0.55, "B": 0.0}, "threshold_shift_V": 0.752, "largest_force_left_eV_per_angstrom": 0.061, "dopants": {"B": {"effective_coordination_number": 2.98, "oxygen_bond_angstrom": 1.372, "share_of_its_oxygens_on_Si": 0.45, "share_of_its_oxygens_on_Hf": 0.45}}, "Si_O_Si_bridges": 39, "oxygens_on_one_Si": 18, "O_O_bonds": 0}, "structure_from_the_learned_potentials": {"cell_angstrom": [10.5, 10.5, 28.0], "elements": "Si Si O O Si O O Si O Si Si Si O O O O Si Si O O O O Si O O O O O Si O Si O O O O O Si O Si O Si O O O O O O O O O Si O Si Si Si Si O Si O O O O O Si Si O O O O O O Si O Hf O Hf O O O O O O O O O Hf O Hf Hf O O O O O O Hf Hf O Hf Hf O O O O O O Hf Hf O Hf Hf Hf O O Hf O Hf O O Hf O Hf O O Hf Hf O Hf O O O O O O Hf O O O O Hf O Hf O O B O O O O B O B O B", "tags": "0110000100011010001011010101101001010110101110000001011100011110110101012221211111212112122112121111211222211121222122222222121122211122112211111111111111", "positions_angstrom": [[4.136, 7.156, 6.499], [9.54, 10.231, 13.049], [7.538, 2.584, 11.218], [8.192, 3.64, 8.818], [0.783, 10.255, 6.151], [3.46, 0.611, 9.183], [5.888, 6.121, 8.718], [4.421, 6.434, 14.671], [10.328, 5.417, 8.096], [1.398, 2.364, 6.645], [1.23, 7.497, 6.07], [8.389, 0.29, 15.795], [10.41, 9.127, 12.266], [1.045, 3.868, 6.221], [2.554, 2.774, 10.207], [9.166, 0.664, 9.016], [3.33, 0.616, 7.576], [4.938, 7.411, 9.115], [6.99, 0.835, 15.221], [4.761, 0.127, 7.037], [5.853, 2.832, 13.344], [6.756, 5.045, 18.122], [5.347, 4.935, 7.696], [3.019, 0.628, 11.818], [4.253, 4.158, 8.605], [9.177, 9.978, 14.606], [7.31, 9.97, 7.252], [1.624, 6.175, 9.61], [0.204, 7.687, 11.627], [4.71, 5.647, 6.38], [8.548, 3.515, 10.393], [0.608, 2.029, 8.026], [0.932, 1.259, 5.516], [1.015, 0.659, 10.194], [3.703, 7.352, 8.058], [3.39, 5.052, 11.07], [5.804, 9.42, 7.32], [5.045, 2.986, 10.834], [8.472, 5.889, 12.446], [8.168, 1.87, 6.871], [10.438, 1.566, 9.425], [9.794, 10.191, 6.748], [5.895, 2.377, 17.59], [8.123, 10.37, 12.289], [3.446, 7.632, 15.131], [0.265, 6.257, 5.627], [1.03, 7.616, 7.7], [5.348, 8.243, 6.252], [2.071, 10.156, 7.17], [5.714, 8.797, 8.824], [7.937, 3.423, 7.244], [10.004, 2.788, 10.39], [8.584, 0.428, 7.494], [2.547, 1.154, 10.391], [3.821, 3.783, 10.152], [2.728, 6.504, 10.736], [6.418, 3.913, 7.067], [10.377, 4.962, 6.534], [2.784, 7.264, 5.642], [4.109, 7.385, 10.501], [1.808, 7.372, 11.785], [8.552, 4.946, 11.123], [9.796, 3.076, 13.715], [0.256, 6.779, 8.865], [6.087, 2.278, 11.842], [8.304, 5.215, 13.889], [2.973, 2.084, 6.946], [10.08, 7.621, 10.066], [0.846, 8.879, 5.3], [9.922, 6.604, 12.5], [8.918, 4.305, 6.289], [6.956, 3.569, 17.449], [3.502, 0.317, 22.636], [10.122, 7.315, 21.172], [5.988, 2.065, 20.872], [8.806, 5.601, 18.589], [5.986, 5.564, 20.88], [2.359, 5.363, 17.336], [5.932, 0.657, 11.886], [1.91, 2.659, 18.295], [7.102, 3.61, 15.816], [10.204, 8.015, 16.656], [0.737, 9.063, 20.88], [0.019, 4.151, 19.056], [0.735, 5.566, 20.886], [9.025, 4.007, 15.259], [1.602, 2.479, 14.105], [2.209, 2.066, 22.264], [5.528, 2.124, 15.141], [8.751, 3.814, 22.641], [8.712, 2.07, 20.677], [6.141, 8.986, 12.695], [2.186, 9.01, 17.539], [3.464, 2.072, 20.68], [10.104, 0.348, 18.848], [10.122, 3.815, 21.169], [3.928, 2.187, 18.261], [3.437, 5.134, 14.492], [1.734, 8.238, 15.77], [10.303, 2.29, 17.93], [5.987, 9.064, 20.877], [8.505, 3.418, 17.976], [7.786, 7.417, 18.314], [3.463, 9.063, 20.684], [3.5, 3.814, 22.639], [8.709, 5.564, 20.684], [2.208, 5.564, 22.269], [3.854, 9.041, 18.502], [4.643, 7.219, 19.062], [9.297, 8.937, 18.371], [2.208, 9.063, 22.268], [2.517, 0.657, 13.695], [8.751, 0.317, 22.631], [8.749, 7.315, 22.642], [7.457, 9.063, 22.265], [9.256, 5.772, 16.542], [10.125, 0.315, 21.164], [6.31, 3.814, 22.69], [3.459, 5.564, 20.682], [7.459, 2.066, 22.261], [3.499, 7.314, 22.637], [4.875, 0.315, 21.166], [6.312, 0.317, 22.69], [1.059, 3.813, 22.696], [2.166, 4.637, 19.056], [7.457, 5.563, 22.267], [8.163, 9.811, 17.05], [2.249, 4.137, 15.708], [1.062, 0.316, 22.69], [1.059, 7.317, 22.7], [6.309, 7.315, 22.693], [0.147, 0.985, 13.024], [4.445, 0.384, 18.997], [3.706, 2.854, 16.269], [4.871, 3.814, 21.165], [8.711, 9.061, 20.682], [4.15, 3.928, 19.082], [0.327, 3.583, 16.283], [0.737, 2.067, 20.877], [4.872, 7.313, 21.166], [4.171, 0.803, 14.639], [5.959, 7.041, 17.543], [10.128, 7.132, 19.102], [5.233, 8.809, 17.152], [0.306, 2.228, 13.623], [5.483, 6.145, 15.867], [5.266, 6.866, 13.352], [0.744, 6.398, 15.355], [1.564, 9.732, 14.59], [6.244, 7.62, 12.764], [9.322, 1.56, 16.272], [6.756, 10.149, 12.295], [7.325, 7.008, 12.182], [10.203, 6.718, 16.161]]}, "structure_after_r2SCAN": {"cell_angstrom": [10.5, 10.5, 28.0], "elements": "Si Si O O Si O O Si O Si Si Si O O O O Si Si O O O O Si O O O O O Si O Si O O O O O Si O Si O Si O O O O O O O O O Si O Si Si Si Si O Si O O O O O Si Si O O O O O O Si O Hf O Hf O O O O O O O O O Hf O Hf Hf O O O O O O Hf Hf O Hf Hf O O O O O O Hf Hf O Hf Hf Hf O O Hf O Hf O O Hf O Hf O O Hf Hf O Hf O O O O O O Hf O O O O Hf O Hf O O B O O O O B O B O B", "tags": "0110000100011010001011010101101001010110101110000001011100011110110101012221211111212112122112121111211222211121222122222222121122211122112211111111111111", "positions_angstrom": [[4.136, 7.156, 6.499], [9.562, 10.199, 13.017], [7.552, 2.571, 11.212], [8.192, 3.64, 8.818], [0.783, 10.255, 6.151], [3.46, 0.611, 9.183], [5.888, 6.121, 8.718], [4.485, 6.364, 14.601], [10.328, 5.417, 8.096], [1.398, 2.364, 6.645], [1.23, 7.497, 6.07], [8.382, 0.252, 15.747], [10.397, 9.062, 12.266], [1.045, 3.868, 6.221], [2.548, 2.767, 10.216], [9.166, 0.664, 9.016], [3.33, 0.616, 7.576], [4.938, 7.411, 9.115], [6.978, 0.785, 15.182], [4.761, 0.127, 7.037], [5.838, 2.774, 13.308], [6.766, 4.982, 18.089], [5.347, 4.935, 7.696], [3.048, 0.615, 11.802], [4.253, 4.158, 8.605], [9.197, 9.959, 14.572], [7.31, 9.97, 7.252], [1.635, 6.173, 9.602], [0.224, 7.632, 11.629], [4.71, 5.647, 6.38], [8.562, 3.5, 10.386], [0.608, 2.029, 8.026], [0.932, 1.259, 5.516], [1.018, 0.642, 10.192], [3.703, 7.352, 8.058], [3.403, 5.041, 11.063], [5.804, 9.42, 7.32], [5.045, 2.95, 10.803], [8.536, 5.842, 12.464], [8.168, 1.87, 6.871], [10.446, 1.556, 9.42], [9.794, 10.191, 6.748], [5.902, 2.318, 17.574], [8.152, 10.383, 12.261], [3.48, 7.546, 15.046], [0.265, 6.257, 5.627], [1.03, 7.616, 7.7], [5.348, 8.243, 6.252], [2.071, 10.156, 7.17], [5.714, 8.797, 8.824], [7.937, 3.423, 7.244], [10.017, 2.779, 10.387], [8.584, 0.428, 7.494], [2.547, 1.147, 10.386], [3.822, 3.768, 10.144], [2.742, 6.491, 10.726], [6.418, 3.913, 7.067], [10.377, 4.962, 6.534], [2.784, 7.264, 5.642], [4.117, 7.38, 10.5], [1.834, 7.363, 11.778], [8.562, 4.925, 11.127], [9.822, 3.018, 13.684], [0.256, 6.779, 8.865], [6.093, 2.24, 11.798], [8.351, 5.151, 13.898], [2.973, 2.084, 6.946], [10.073, 7.582, 10.084], [0.846, 8.879, 5.3], [10.01, 6.511, 12.515], [8.918, 4.305, 6.289], [6.96, 3.506, 17.409], [3.491, 0.245, 22.589], [10.111, 7.242, 21.125], [5.977, 1.993, 20.825], [8.814, 5.527, 18.541], [5.975, 5.492, 20.832], [2.392, 5.282, 17.31], [5.957, 0.619, 11.821], [1.911, 2.575, 18.265], [7.096, 3.561, 15.782], [10.251, 7.908, 16.586], [0.726, 8.991, 20.833], [0.022, 4.072, 19.013], [0.724, 5.493, 20.838], [9.049, 3.906, 15.249], [1.638, 2.438, 14.066], [2.198, 1.994, 22.217], [5.524, 2.083, 15.1], [8.74, 3.742, 22.594], [8.7, 1.998, 20.63], [6.195, 8.962, 12.666], [2.236, 8.905, 17.459], [3.453, 2.0, 20.633], [10.118, 0.278, 18.797], [10.111, 3.743, 21.122], [3.925, 2.12, 18.212], [3.52, 5.051, 14.423], [1.775, 8.141, 15.697], [10.319, 2.225, 17.888], [5.976, 8.992, 20.83], [8.514, 3.356, 17.928], [7.812, 7.355, 18.249], [3.452, 8.991, 20.636], [3.489, 3.742, 22.592], [8.698, 5.492, 20.637], [2.197, 5.491, 22.222], [3.88, 8.975, 18.452], [4.65, 7.151, 19.014], [9.33, 8.857, 18.293], [2.197, 8.991, 22.22], [2.525, 0.594, 13.665], [8.74, 0.245, 22.584], [8.738, 7.242, 22.595], [7.446, 8.991, 22.218], [9.32, 5.672, 16.517], [10.114, 0.243, 21.117], [6.298, 3.741, 22.643], [3.448, 5.492, 20.635], [7.448, 1.994, 22.214], [3.488, 7.242, 22.59], [4.864, 0.243, 21.119], [6.301, 0.244, 22.643], [1.048, 3.741, 22.649], [2.169, 4.555, 19.017], [7.446, 5.491, 22.22], [8.204, 9.741, 16.984], [2.268, 4.104, 15.626], [1.051, 0.244, 22.643], [1.048, 7.245, 22.653], [6.298, 7.243, 22.646], [0.191, 0.934, 12.994], [4.442, 0.319, 18.952], [3.708, 2.828, 16.235], [4.86, 3.742, 21.118], [8.7, 8.989, 20.635], [4.148, 3.85, 19.043], [0.369, 3.491, 16.249], [0.726, 1.994, 20.83], [4.861, 7.24, 21.119], [4.155, 0.76, 14.643], [5.977, 6.98, 17.5], [10.144, 7.051, 19.052], [5.266, 8.748, 17.116], [0.342, 2.184, 13.585], [5.525, 6.094, 15.818], [5.344, 6.82, 13.305], [0.821, 6.253, 15.325], [1.583, 9.65, 14.546], [6.326, 7.6, 12.752], [9.295, 1.537, 16.225], [6.792, 10.129, 12.254], [7.443, 7.015, 12.222], [10.269, 6.601, 16.12]]}, "run_times": ["melt and quench of 2 cells with the learned potential PET-MAD, 64 runs (154 atoms): 2,157 to 5,452 s each on 4 vCPUs (AMD EPYC, Intel Xeon).", "r²SCAN relaxation, 128 runs (154 atoms): 102 to 802 s each on 16 vCPUs (AMD EPYC, Intel Xeon).", "HSE06 single point, 4 runs (154 atoms): 323 to 417 s each on 16 vCPUs (AMD EPYC)."]}